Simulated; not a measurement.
{"formula": "K3CrO4", "space_group": "Fmm2", "property": "band gap and magnetic moments under pressure", "method": {"name": "r²SCAN+U (U = 1 eV on Cr), from cells of slightly less and more volume with the shape and atoms relaxed, at 0 K", "program": "dft", "known_error": "In our tests of r²SCAN on nine mostly stiff crystals without moments, the gap's dE/d ln V was on average 1.0 eV from the measured one and its dE/dP 7 meV per GPa, though a soft crystal's error per GPa can be many times that, and those tests say nothing of a magnet's slopes."}, "notes": ["The remaining notes are on the crystal's structure and ground state.", "r²SCAN+U can choose the wrong magnetic order, or give one to a crystal that really has none."], "caution": "Some of these results are doubtful; see the notes after them.", "structure": {"cell": {"a": 8.024, "b": 10.095, "c": 6.81}, "sites": [["K", "4a", 0, 0, 0], ["K", "8b", 0.25, 0.25, 0.156], ["Cr", "4a", 0, 0, 0.4997], ["O", "8c", 0, 0.1479, 0.3751], ["O", "8d", 0.1714, 0, 0.6464]], "relaxed_in": "r²SCAN+U (U = 1 eV on Cr)", "starting_structure": "a calculated one from the Materials Project"}, "values": {"gap_slope_with_pressure_meV_per_GPa": -1.1, "gap_slope_with_log_volume_eV": 0.04, "least_direct_gap_slope_with_log_volume_eV": -0.13, "log_moment_slope_with_log_volume": 0.07, "hydrostatic_bulk_modulus_GPa": 34.1}, "ground_state": {"method": "r²SCAN+U", "program": "dft", "energy_above_hull_meV_per_atom": 43, "band_gap_eV": 0.71, "magnetic_order": "antiferromagnetic", "kind_of_order_is_decided_in_this_method": false}, "notes_on_the_results": {"notes": ["With 2% less and more volume (steps of 0.02 in ln V), and the shape and atoms relaxed, in the same magnetic order, the pressure changes by +0.72 and −0.64 GPa, which is a bulk modulus of 34.1 GPa. Each 1% of volume changes a by 0.35%, b by 0.15% and c by 0.50%.", "The r²SCAN+U gap changes by −1 meV when squeezed and by 0 meV when stretched, so dE/d ln V is 0.04 eV and dE/dP is −1.1 meV per GPa.", "The least direct gap changes by +1 meV when squeezed and by −4 meV when stretched, so its dE/d ln V is −0.13 eV and its dE/dP is 3.7 meV per GPa. The two sides differ, so that slope is rough.", "The integral of the spin density's size, which is 0.16 μB per atom, changes by −0.15% when squeezed and by +0.15% when stretched, so d ln m/d ln V is 0.07.", "A slope of under 1 eV in the volume is within the method's error, so even its sign is unsure.", "The remaining notes are on the crystal's structure and ground state.", "The crystal's relaxation began in space group I-42m with 8 atoms in the primitive cell, and didn't keep that symmetry.", "The crystal lies 43 meV per atom above another structure of this formula, one from Alexandria in space group Pnma.", "The magnetic order is undecided, since the lowest states are too close to rank with confidence.", "The pattern of the opposed spins is in doubt, since the order that was lowest in rougher runs seems to lack a change of structure by which the ground state gained. The gap depends on the order: in r²SCAN+U and on the same k-points, another state, with a net moment of 1.0 μB per formula unit, has a gap that is 0.24 eV narrower.", "In our tests on oxides of tetravalent or pentavalent Cr, so narrow a gap in r²SCAN with a U was typically a quarter of HSE06's. So it may be several times too narrow, though the only one that we could set against measurement was too wide."]}, "run_times": {"this_property": ["r²SCAN+U relaxation in a fixed cell, 8 runs (16 atoms, 144 k-points, spin-polarised): from 21 s (1 step) to 37 s (5 steps) on 16 vCPUs (AMD EPYC), summing to 3.9 min.", "r²SCAN+U single point with band energies, 3 runs (16 atoms, 144 k-points, spin-polarised): from 20 s to 26 s (both of those: bands at 40 k-points) on 16 vCPUs (AMD EPYC), summing to 66 s.", "Together these used 80 vCPU-minutes."]}}